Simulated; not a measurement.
{"formula": "C6H8Mn3O10P2", "space_group": "P2_1/c", "property": "magnetic ground state among collinear orders", "method": {"name": "r²SCAN+rVV10", "program": "dft", "known_error": "On insulators without a U in our tests, it told rightly whether a magnet has a net moment or is an antiferromagnet in 124 of 135, missed measured ordered moments by 0.4 μB on average, and gave an order to 9 of 22 that really have none. Its competing phases and elements may have used any of our builds. Put on one zero, their energies agreed within 0.13 meV per atom in nine of ten, but about one magnetic run in fifty ended in another state."}, "notes": ["The moments are spins alone, and a site's is that within a sphere whose radius is about 0.4 of its atom's shortest bond.", "A label such as Mn1 counts that element's sites, in the structure's order.", "Without a U, the gap in r²SCAN+rVV10 of a compound with moments on an open d shell can be several times too narrow."], "caution": "Some of these results are doubtful; see the notes after them.", "structure": {"cell": {"a": 8.133, "b": 9.31, "c": 9.141, "beta": 104.23}, "sites": [["Mn", "2a", 0, 0, 0], ["Mn", "4e", 0.0732, 0.1345, 0.6126], ["H", "4e", 0.3623, 0.7129, 0.6476], ["H", "4e", 0.3675, 0.6523, 0.8298], ["H", "4e", 0.421, 0.5903, 0.4274], ["H", "4e", 0.4356, 0.5352, 0.2493], ["C", "4e", 0.3412, 0.7464, 0.7561], ["C", "4e", 0.3577, 0.1612, 0.1327], ["C", "4e", 0.4541, 0.6282, 0.3247], ["P", "4e", 0.1207, 0.7132, 0.2301], ["O", "4e", 0.0128, 0.6512, 0.6813], ["O", "4e", 0.0719, 0.5924, 0.1113], ["O", "4e", 0.0879, 0.6724, 0.3829], ["O", "4e", 0.26, 0.0575, 0.0909], ["O", "4e", 0.3113, 0.2089, 0.6412]], "relaxed_in": "r²SCAN+rVV10", "starting_structure": "a measured one from the Crystallography Open Database"}, "values": {"magnetic_order": "ferrimagnetic", "kind_of_order_is_decided_in_this_method": false, "net_moment_μB_per_formula_unit": 5.0, "magnetisation_T": 0.17, "site_moments_μB": {"Mn1": -4.23, "Mn2": 4.05, "O2": 0.05}, "list_of_orders": [{"order": "the ground state's order (spins opposed in none of the Mn2–Mn2 pairs at 3.27 Å, all of the Mn1–Mn2 pairs at 3.56 Å, all at 3.94 Å and all at 7.60 Å)", "energy_meV_per_magnetic_atom": -15.9}, {"order": "spins opposed in none of the Mn2–Mn2 pairs at 3.27 Å, all of the Mn1–Mn2 pairs at 3.56 Å, all at 3.94 Å and none at 7.60 Å", "energy_meV_per_magnetic_atom": -15.9}, {"order": "spins opposed in half of the Mn2–Mn2 pairs at 3.27 Å, 3/4 of the Mn1–Mn2 pairs at 3.56 Å, 3/4 at 3.94 Å and 3/4 at 7.60 Å", "energy_meV_per_magnetic_atom": -13.5}, {"order": "spins opposed in all of the Mn2–Mn2 pairs at 3.27 Å, half of the Mn1–Mn2 pairs at 3.56 Å, half at 3.94 Å and half at 7.60 Å", "energy_meV_per_magnetic_atom": -11.0}, {"order": "parallel spins", "energy_meV_per_magnetic_atom": 0}]}, "ground_state": {"method": "r²SCAN+rVV10", "program": "dft", "energy_above_hull_meV_per_atom": 125}, "notes_on_the_results": {"notes": ["By their coarse meshes of k-points, the list's energies can be several meV off.", "The magnetic order is undecided, since the lowest states are too close to rank with confidence. One of them has opposed spins and no net moment, and the values are for another. Spins are parallel out to 3.27 Å, and opposed in all of the Mn1–Mn2 pairs at 3.56 Å and in all at 3.94 Å.", "This is the lowest state found from 19 collinear starts. The list's distances and energies, per Mn, are from rougher runs with fewer k-points, on the structure relaxed from parallel spins. With the full k-points, and relaxed only where that promised a gain, this state lies 15.9 meV per Mn below parallel spins. Relaxing this order promised next to no gain, so its structure is the one to which the parallel start relaxed. The gap depends on the order: in r²SCAN+rVV10 and on the same k-points, another state, with opposed spins and no net moment, has a gap that is 0.10 eV wider. The list leaves out further states, from −11.8 up."]}}